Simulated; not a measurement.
{"step": "PFO* → PF* + O*", "face": "Pt(111)", "about": "Part of a network of reactions for the thermal atomic layer deposition of Pt on itself. The slab was cut from the crystal at rev-vdW-DF2's lattice (a = 3.954 Å), and is 6.8 Å thick, with its lowest 50% of atoms held. In rev-vdW-DF2's tests of this slab with Cl, CO and an adatom, a finer k-mesh than the energies' moved an energy of adsorption by up to 0.02 eV (1.5%), a wider cell (where the site was the same) by 0.03 eV (1.7%), and more held layers by 0.04 eV (2.7%), where the percentages are of those energies' mean size.", "method": "Plane-wave PAW DFT in our DFT code. rev-vdW-DF2 made the structures and vibrations, from starts that learned potentials proposed, and r²SCAN+rVV10, optB88-vdW and RPBE are single points on those structures. optB88-vdW is close kin to rev-vdW-DF2, so their agreement shows little, and RPBE has no dispersion, so it binds large fragments too weakly. A star marks what is adsorbed. Each fragment is alone in its cell on a clean face, where a film that grows is crowded and rough. Energies are electronic, with no zero-point energy unless they say so. The slab is Pt76, with its lowest 38 atoms held, in a cell of 1.29 nm² by 22.5 Å, with a dipole correction. Its k-mesh is 2×2 shifted for structures and 3×3 shifted for energies, which are extrapolated from a Gaussian smearing of 0.2 eV. Each energy had a search for lower electronic states. rev-vdW-DF2's also tested for a magnet, and the other methods have spin only where it found one. Wavenumbers are with the slab held still, so by the reduced mass the stretch of a bond to one of its atoms is too low, by up to about half where that atom is much the lighter. Reactants and products are each at their lowest found, and apart, from runs that aren't among those timed here. Atoms count as bonded within 1.22 times the sum of their covalent radii plus 0.1 Å, and hollows of different stacking aren't told apart.", "search": "The learned potential PET-MAD began 18 scans and 40 guesses with the bonds half made, and refined the lowest, which it also tried at 24 other places. Another learned potential climbed from 32 copies of the lowest tops. DFT tried 1 of the lowest paths, and a lower one may exist. Moves between sites and conformers are taken to be faster than the step. One calculator jumped between all these structures, which is the likely cause of any warning on its trajectory's energy.", "known_errors": ["Against 15 barriers of small molecules on Ru, Rh, Ir and NiAl, derived from measurements (three are those of functionals that match molecular beams, one of them RPBE), the mean absolute error was 0.41 eV (46% of the mean size) in rev-vdW-DF2, 0.50 (55%) in r²SCAN+rVV10, 0.35 (39%) in optB88-vdW and 0.16 (18%) in RPBE. On average rev-vdW-DF2 put the 7 from the gas 0.56 eV (77%) too low, the 5 splittings on the surface 0.29 eV (31%) too low and the 3 recombinations 0.28 eV (22%) too high. In rev-vdW-DF2, 29 differences between them of over 0.2 eV (0.87 on average) were 58% off, and 86% had the right sign. So rev-vdW-DF2 missed our pass mark (0.2 eV and 25%, with differences under 50% off and 85% right in sign). RPBE met it. Trends between faces are barely tested. No measured case had a halogen, a precursor or a large ligand, or was on Mo or a silicide.", "A random 162 steps were searched again on PET-MAD alone, about three times as hard and from another seed. In rev-vdW-DF2 its top was over 0.1 eV lower (about 14% of a typical barrier) in 24, and that much higher in 11. Only 10 of the lower ones were converged saddles that lead to the products, and those were at most 0.5 eV lower.", "As a test of the program alone, VASP made r²SCAN+rVV10 single points on the same structures for 1099 steps of smaller fragments without spin. Its barriers differed from our DFT code's by a mean 0.004 eV (0.6% of their mean size), and by at most 0.03."], "outcome": "The top is a saddle that was converged on DFT's forces, with a negative curvature along its mode. DFT relaxations from its two sides gave the structures before and after it. Those could stop at 0.05 eV/Å, so either may be a shelf and no true minimum.", "top_above_the_reactants_eV": {"rev-vdW-DF2": 1.9, "r²SCAN+rVV10": 1.97, "optB88-vdW": 1.97, "RPBE": 2.07, "range": "0.17 eV, 9% of their mean size (0.07 eV without RPBE)"}, "reaction_energy_eV": {"rev-vdW-DF2": 0.69, "r²SCAN+rVV10": 0.59, "optB88-vdW": 0.77, "RPBE": 0.89, "range": "0.30 eV, 41% of their mean size (0.18 eV without RPBE)", "signs": "agree"}, "rates": {"about": "By transition-state theory, at kT/h over the highest in free energy of the top and the two sides, with no tunnelling, diffusion or count of equivalent paths. Where two fragments meet, a constant is per site, and is to be multiplied by both coverages. The adsorbate's atoms vibrate harmonically on a rigid slab, with imaginary modes and those under 50 cm⁻¹ raised to that, which understates the entropy of what is loosely bound.", "°C": [200, 300, 400], "forward": {"rev-vdW-DF2_zero_point_change_to_the_top_eV": -0.04, "rev-vdW-DF2_prefactor_over_the_top_at_300_°C_per_s": "4.7e+12", "log10_rate_constant_per_s": {"rev-vdW-DF2": [-7.1, -3.7, -1.2], "r²SCAN+rVV10": [-7.9, -4.3, -1.7], "optB88-vdW": [-7.9, -4.3, -1.7], "RPBE": [-8.9, -5.1, -2.4], "range": [1.8, 1.4, 1.2], "range_without_RPBE": [0.8, 0.6, 0.5]}}, "backward": {"rev-vdW-DF2_zero_point_change_to_the_top_eV": -0.03, "rev-vdW-DF2_prefactor_over_the_top_at_300_°C_per_s": "7.3e+12", "log10_rate_constant_per_s": {"rev-vdW-DF2": [0.2, 2.5, 4.0], "r²SCAN+rVV10": [-1.6, 0.9, 2.7], "optB88-vdW": [0.2, 2.5, 4.0], "RPBE": [0.6, 2.7, 4.3], "range": [2.2, 1.8, 1.6], "range_without_RPBE": [1.8, 1.6, 1.3]}}}, "in_rev-vdW-DF2": {"apart": {"PFO*": "O to 1 Pt; P to 3 Pt", "PF*": "P to 3 Pt", "O*": "O to 3 Pt"}, "along_the_path": {"before": {"eV_against_the_top_on_the_structures_mesh": -1.81, "parting_O1–P2_Å": 1.53, "bonded": "O to 1 Pt; P to 3 Pt"}, "top": {"eV_against_the_top_on_the_structures_mesh": 0.0, "parting_O1–P2_Å": 2.26, "bonded": "O to 2 Pt; P to 3 Pt"}, "after": {"eV_against_the_top_on_the_structures_mesh": -0.87, "parting_O1–P2_Å": 3.18, "bonded": "O to 3 Pt; P to 3 Pt"}}, "at_the_top": {"bonds_to_the_slab_Å": {"O1–Pt(s)": [2.0, 2.12], "P2–Pt(s)": [2.2, 2.25, 2.25]}, "own_bonds_Å": {"P2–F3": 1.58}, "bader_charge_e": -0.12, "bader_charges_e": {"O1": -0.71, "P2": 1.36, "F3": -0.77}, "work_function_eV": {"clean": 5.95, "with_it": 5.98}, "d_band_centre_of_the_bonded_atoms_when_clean_eV": -2.18, "largest_move_of_a_slab_atom_Å": 0.27, "wavenumbers_cm-1": "231i 119 154 266 271 313 367 465 849", "structure_Å": "O1 0.00 0.00 1.53; P2 1.97 1.11 1.41; F3 2.08 1.06 2.98; Pt(s) 1.45 -0.68 0.14; Pt(s) -1.14 0.78 0.09; Pt(s) 1.03 2.56 0.05; Pt(s) 3.82 1.24 0.14"}}, "run_times": ["a search for a fragment's poses with the learned potential PET-MAD (79 atoms): 605 s on 16 vCPUs (AMD EPYC).", "a search for a step's saddles with the learned potential PET-MAD (79 atoms): 689 s on 16 vCPUs (Intel Xeon).", "rev-vdW-DF2 search for a saddle and its ends in our DFT code, with the learned potential PET-MAD choosing the steps (79 atoms): 779 s on 16 vCPUs (AMD EPYC).", "rev-vdW-DF2 relaxation of a slab in our DFT code (76 atoms): 85 s on 16 vCPUs (Intel Xeon).", "rev-vdW-DF2 single point on a slab in our DFT code, with a search for lower electronic states, 3 runs (76 to 79 atoms): 46 to 1,097 s each on 16 vCPUs (AMD EPYC, Intel Xeon).", "r²SCAN+rVV10 single point on a slab in our DFT code, with a search for lower electronic states, 2 runs (76 to 79 atoms): 208 to 470 s each on 16 vCPUs (AMD EPYC, Intel Xeon).", "optB88-vdW single point on a slab in our DFT code, with a search for lower electronic states, 2 runs (76 to 79 atoms): 71 to 87 s each on 16 vCPUs (AMD EPYC).", "RPBE single point on a slab in our DFT code, with a search for lower electronic states, 2 runs (76 to 79 atoms): 78 to 197 s each on 16 vCPUs (AMD EPYC, Intel Xeon).", "searches for saddles and their ends with a learned potential, and not DFT (79 atoms): 12 s on one shared H100.", "rev-vdW-DF2 force constants of an adsorbate by finite differences in our DFT code (79 atoms): 512 s on 16 vCPUs (AMD EPYC)."]}